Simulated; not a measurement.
{"material": "WSi₂ on InGaAs₂(001)", "family": "semiconductors under one contact", "design": {"semiconductor": "InGaAs2", "face": "(001)", "contact": "WSi2"}, "name": "WSi₂ on InGaAs₂(001)", "semiconductor": "InGaAs2", "semiconductor_face": "(001)", "contact": "WSi2", "contact_structure": "MoSi₂ type", "contact_space_group": "I4/mmm", "spin": "none, so any magnetic order is left out", "terminating_element": null, "segregated_element": null, "method": "Periodic cells of alternating semiconductor and contact, each with two interfaces and its own orientation of the contact, which takes the strain. The learned potential PET-MAD chose each cell's endings and arrangement. Our DFT code then relaxed all but the semiconductor's middle in r²SCAN (PAW, 480 eV). A barrier joins r²SCAN's Fermi level to the bulk's HSE06 band edges through the electrostatic potential in that middle, with spin–orbit coupling in the valence edge. It and the interface energy are means of the cell's two interfaces. The interface energy is against the bulk semiconductor and the strained contact, whose strain energy is the learned potential's, at the chemical potentials given, which are in the middle of any range that is left free, and against the pure element for any added atoms. That with no reservoir has each cell at the potentials that favour it least, of those that the two crystals allow with the difference between the two mixed elements held as given. A relaxation has settled once its forces are under 0.12 eV/Å and the next step promises under 0.03 eV, or once they are under 0.35 eV/Å and two steps have gained under 0.03 eV.", "check_against_measurements": {"summary": "The calculated electron barriers were compared with 84 published values, for cleanly laid metals and a few silicides on 16 semiconductors, and their difference between two semiconductors under one contact was 0.42 eV off (root mean square), or 0.38 eV without two partly finished cases. Diamond, SiC, GaN and ZnO were then set aside, as their barriers had been 0.6 to 1.2 eV off in separate checks of changing the contact, and on the other eleven it was 0.30 eV off, against 0.58 eV for predicting none, with barriers that were 0.16 eV too low on average, and nearly 0.4 eV on ZnS, ZnTe and CdTe. The difference between two contacts on one III–V crystal was worse than predicting none, and so was that between two nitrides or other such compounds on Si or Ge. On Ge, counting a later comparison, six of the seven contacts that were calculated under 0.35 eV measure 0.49 to 0.60. The ordered alloys, InAs, GaSb, AlSb, AlP, BP, BAs, BeTe, CdSe, the polar faces of CdS, compound contacts on any of these but Si and Ge, hole barriers, interface energies and the effect of changing the face are unchecked.", "properties": {"electron barrier": {"bar": "missed, with an error in a change of 0.42 eV, against a bar of 0.40 and 1.50 for predicting no change, once two partly finished cases are counted", "least_change_taken_as_resolved": "0.45 eV"}}, "failed": {"a barrier's change between two contacts on one III–V crystal": "an error in a change of 0.22 eV, against a bar of 0.40 and 0.17 for predicting no change", "a barrier's change between two nitrides or other such compounds on Si or Ge": "an error in a change of 0.36 eV, against a bar of 0.40 and 0.26 for predicting no change"}}, "notes": ["arsenic's chemical potential is against its layers as r²SCAN relaxed them, which lie much further apart than in grey arsenic", "every interface is clean and at 0 K; the search lets the outer 3 to 4 Å of each crystal mix, which for a reactive metal can take up most or all of the contact, as that may be only 11 Å thick", "the search is short and can miss the lowest arrangement, and the barriers have no image lowering or band bending", "the k-mesh is shifted to leave out the zone's centre, so states at a band's very edge aren't sampled; a negative barrier means that the Fermi level lies in the band, and its size is rough", "VASP supplied the band edges' small steps from the k-mesh to the true extrema, and the spin–orbit shift", "the two mixed elements' chemical potentials differ as the energies of formation of InAs and GaAs do, or as nearly as the contact allows", "InGaAs₂ is an ordered crystal, which stands for the alloy with equal parts"], "caution": "Some of these results are doubtful; see the notes after them.", "electron_barrier_eV": -0.03, "hole_barrier_eV": 0.54, "hse06_band_gap_eV": 0.52, "interface_energy_J_per_m2": 1.88, "interface_energy_with_no_reservoir_J_per_m2": 2.01, "values_are": "means over the cells", "cells_without_a_result": 0, "barrier_standard_error_eV": 0.07, "barrier_standard_error_is": "from the 0.14 eV by which such a contact's cells usually scatter", "chemical_potentials_against_the_elements_eV": {"In": -0.36, "Ga": -0.49, "As": -0.36, "W": -0.47, "Si": -0.23}, "cells": [{"contact_face": "(101)", "contact_strains_percent": [3.5, -1.6], "area_angstrom2": 69.0, "formula": "As36Ga16In20Si50W25", "electron_barrier_eV": 0.1, "hole_barrier_eV": 0.42, "interface_energy_J_per_m2": 1.6, "rough_electron_barriers_at_the_semiconductors_upper_and_lower_faces_from_the_field_in_its_middle_eV": [0.21, -0.02], "k_mesh": [4, 4, 1], "largest_force_eV_per_angstrom": 0.069, "relaxation_settled": true, "thickest_mixed_layer_angstrom": 0.0, "contact_atoms": 75, "contact_atoms_over_3.6_angstrom_from_the_semiconductors": 55, "structure_from_the_learned_potential": {"lattice_angstrom": [[-8.308, 0.0, 0.0], [-4.154, -8.308, 0.0], [-0.65, -3.495, 42.172]], "species": ["Si", "Si", "Si", "Si", "Si", "Si", "Si", "Si", "Si", "Si", "W", "W", "W", "W", "W", "Si", "Si", "Si", "Si", "Si", "As", "As", "As", "As", "In", "In", "In", "In", "As", "As", "As", "As", "Ga", "Ga", "Ga", "Ga", "As", "As", "As", "As", "In", "In", "In", "In", "As", "As", "As", "As", "Ga", "Ga", "Ga", "Ga", "As", "As", "As", "As", "In", "In", "In", "In", "As", "As", "As", "As", "Ga", "Ga", "Ga", "Ga", "As", "As", "As", "As", "In", "In", "In", "In", "As", "As", "As", "As", "Ga", "Ga", "Ga", "Ga", "As", "As", "As", "As", "In", "In", "In", "In", "Si", "Si", "Si", "Si", "Si", "W", "W", "W", "W", "W", "Si", "Si", "Si", "Si", "Si", "Si", "Si", "Si", "Si", "Si", "W", "W", "W", "W", "W", "Si", "Si", "Si", "Si", "Si", "Si", "Si", "Si", "Si", "Si", "W", "W", "W", "W", "W", "Si", "Si", "Si", "Si", "Si", "Si", "Si", "Si", "Si", "Si", "W", "W", "W", "W", "W"], "cartesian_positions_angstrom": [[-8.954, -2.069, -16.18], [-8.96, -5.394, -16.168], [-4.807, -7.052, -16.167], [-4.798, -0.424, -16.153], [-4.798, -3.715, -16.153], [-7.182, -0.4, -15.184], [-7.182, -3.737, -15.183], [-7.166, -7.051, -15.133], [-3.012, -5.393, -15.135], [-3.009, -2.068, -15.138], [-5.404, -2.069, -14.298], [-9.554, -7.093, -14.272], [-5.4, -5.352, -14.272], [-9.556, -3.729, -14.276], [-1.248, -0.409, -14.276], [-7.855, -2.07, -13.396], [-3.762, -7.087, -13.338], [-7.918, -5.363, -13.336], [-3.764, -0.415, -13.312], [-3.763, -3.728, -13.314], [-10.398, -7.763, -11.866], [-6.244, -4.688, -11.862], [-2.038, -3.927, -11.793], [-2.04, -0.207, -11.792], [-6.302, -2.072, -10.922], [-6.178, -6.499, -10.068], [-10.335, -5.95, -10.074], [-2.074, -2.068, -9.98], [-4.377, -2.071, -8.816], [-8.11, -2.072, -8.767], [-4.11, -6.229, -8.538], [-8.268, -6.224, -8.54], [-8.255, -4.09, -7.279], [-4.21, -4.082, -7.305], [-4.21, -0.061, -7.303], [0.052, -0.055, -7.277], [-2.081, -4.124, -5.966], [-6.225, -4.142, -5.89], [-6.225, -0.012, -5.889], [-2.082, -0.029, -5.965], [-10.385, -6.231, -4.323], [-6.231, -6.231, -4.323], [-6.231, -2.077, -4.323], [-2.077, -2.077, -4.323], [-8.308, -6.231, -2.726], [-4.154, -6.231, -2.726], [-4.154, -2.077, -2.726], [-8.308, -2.077, -2.726], [-8.308, -4.154, -1.363], [-4.154, -4.154, -1.363], [-4.154, 0.0, -1.363], [0.0, 0.0, -1.363], [-2.077, -4.154, 0.0], [-6.231, -4.154, 0.0], [-6.231, 0.0, 0.0], [-2.077, 0.0, 0.0], [-10.385, -6.231, 1.597], [-6.231, -6.231, 1.597], [-6.231, -2.077, 1.597], [-2.077, -2.077, 1.597], [-8.308, -6.231, 3.195], [-4.154, -6.231, 3.195], [-4.154, -2.077, 3.195], [-8.308, -2.077, 3.195], [-8.308, -4.154, 4.557], [-4.154, -4.154, 4.557], [-4.154, 0.0, 4.557], [0.0, 0.0, 4.557], [-2.076, -4.154, 5.929], [-6.232, -4.17, 5.92], [-6.231, 0.012, 5.926], [-2.076, -0.02, 5.93], [-6.24, -2.082, 7.489], [-6.236, -6.249, 7.517], [-2.079, -2.089, 7.546], [-10.384, -6.222, 7.535], [-4.188, -2.093, 9.111], [-8.299, -6.229, 9.138], [-4.165, -6.241, 9.127], [-8.283, -2.091, 9.127], [-4.195, -0.016, 10.468], [-4.194, -4.163, 10.484], [-8.289, -0.014, 10.485], [-8.257, -4.154, 10.516], [-2.087, -4.149, 11.78], [-2.097, -0.076, 11.786], [-10.387, -8.311, 11.908], [-6.203, -4.178, 11.988], [-2.133, -2.124, 13.445], [-10.418, -6.158, 13.463], [-6.264, -6.398, 13.492], [-6.073, -2.053, 13.65], [-8.309, -5.556, 15.288], [-4.14, -7.24, 15.287], [-8.335, -2.255, 15.312], [-4.126, -0.609, 15.318], [-4.138, -3.891, 15.34], [-6.588, -3.894, 16.222], [-6.592, -0.609, 16.223], [-6.597, -7.217, 16.225], [-10.753, -5.582, 16.236], [-2.439, -2.247, 16.256], [-8.977, -7.229, 17.122], [-4.822, -5.574, 17.129], [-0.672, -0.58, 17.133], [-8.981, -3.912, 17.138], [-4.814, -2.243, 17.163], [-7.185, -2.248, 18.102], [-7.183, -5.564, 18.107], [-11.337, -7.232, 18.115], [-3.033, -3.911, 18.135], [-3.03, -0.576, 18.131], [-9.568, -5.569, 19.143], [-5.414, -7.23, 19.143], [-5.417, -0.583, 19.147], [-1.258, -2.246, 19.15], [-5.418, -3.908, 19.151], [-3.649, -5.57, 20.105], [-7.803, -7.227, 20.102], [-7.802, -0.584, 20.101], [-3.648, -2.244, 20.109], [-7.802, -3.906, 20.102], [-6.006, -5.567, 21.082], [-10.16, -7.229, 21.081], [-1.851, -0.581, 21.082], [-6.006, -2.243, 21.082], [-10.159, -3.905, 21.082], [-8.395, -5.567, 22.065], [-4.24, -7.23, 22.069], [-4.239, -0.583, 22.072], [-8.393, -2.243, 22.072], [-4.239, -3.906, 22.071], [-10.78, -5.567, 23.059], [-6.623, -7.229, 23.059], [-6.625, -0.582, 23.062], [-2.471, -2.243, 23.062], [-6.623, -3.904, 23.058], [-4.828, -5.565, 24.035], [-8.982, -7.228, 24.028], [-0.672, -0.577, 24.042], [-4.826, -2.245, 24.042], [-8.982, -3.902, 24.028], [-7.22, -5.566, 24.981], [-11.373, -7.226, 24.998], [-3.064, -0.58, 25.001], [-7.218, -2.243, 25.001], [-3.064, -3.906, 24.998]]}, "structure_relaxed_in_r2scan": {"lattice_angstrom": [[-8.308, 0.0, 0.0], [-4.154, -8.308, 0.0], [-0.702, -3.49, 42.21]], "species": ["Si", "Si", "Si", "Si", "Si", "Si", "Si", "Si", "Si", "Si", "W", "W", "W", "W", "W", "Si", "Si", "Si", "Si", "Si", "As", "As", "As", "As", "In", "In", "In", "In", "As", "As", "As", "As", "Ga", "Ga", "Ga", "Ga", "As", "As", "As", "As", "In", "In", "In", "In", "As", "As", "As", "As", "Ga", "Ga", "Ga", "Ga", "As", "As", "As", "As", "In", "In", "In", "In", "As", "As", "As", "As", "Ga", "Ga", "Ga", "Ga", "As", "As", "As", "As", "In", "In", "In", "In", "As", "As", "As", "As", "Ga", "Ga", "Ga", "Ga", "As", "As", "As", "As", "In", "In", "In", "In", "Si", "Si", "Si", "Si", "Si", "W", "W", "W", "W", "W", "Si", "Si", "Si", "Si", "Si", "Si", "Si", "Si", "Si", "Si", "W", "W", "W", "W", "W", "Si", "Si", "Si", "Si", "Si", "Si", "Si", "Si", "Si", "Si", "W", "W", "W", "W", "W", "Si", "Si", "Si", "Si", "Si", "Si", "Si", "Si", "Si", "Si", "W", "W", "W", "W", "W"], "cartesian_positions_angstrom": [[-8.919, -2.071, -16.202], [-8.921, -5.401, -16.187], [-4.767, -7.05, -16.183], [-4.751, -0.41, -16.167], [-4.752, -3.731, -16.17], [-7.152, -0.374, -15.199], [-7.153, -3.776, -15.199], [-7.136, -7.05, -15.143], [-2.984, -5.408, -15.15], [-2.986, -2.076, -15.172], [-5.396, -2.072, -14.333], [-9.531, -7.092, -14.287], [-5.374, -5.358, -14.286], [-9.543, -3.738, -14.293], [-1.233, -0.41, -14.294], [-7.835, -2.074, -13.468], [-3.744, -7.081, -13.328], [-7.903, -5.376, -13.328], [-3.75, -0.429, -13.331], [-3.745, -3.718, -13.332], [-10.395, -7.691, -11.85], [-6.25, -4.757, -11.851], [-2.053, -3.895, -11.796], [-2.057, -0.246, -11.801], [-6.31, -2.07, -10.955], [-6.238, -6.556, -10.064], [-10.392, -5.893, -10.063], [-2.109, -2.07, -9.947], [-4.424, -2.073, -8.805], [-8.107, -2.073, -8.783], [-4.16, -6.226, -8.537], [-8.314, -6.231, -8.536], [-8.257, -4.094, -7.286], [-4.226, -4.085, -7.296], [-4.224, -0.064, -7.296], [0.054, -0.053, -7.286], [-2.087, -4.125, -5.971], [-6.238, -4.141, -5.884], [-6.236, -0.012, -5.884], [-2.085, -0.027, -5.97], [-10.385, -6.231, -4.323], [-6.231, -6.231, -4.323], [-6.231, -2.077, -4.323], [-2.077, -2.077, -4.323], [-8.308, -6.231, -2.726], [-4.154, -6.231, -2.726], [-4.154, -2.077, -2.726], [-8.308, -2.077, -2.726], [-8.308, -4.154, -1.363], [-4.154, -4.154, -1.363], [-4.154, 0.0, -1.363], [0.0, 0.0, -1.363], [-2.077, -4.154, 0.0], [-6.231, -4.154, 0.0], [-6.231, 0.0, 0.0], [-2.077, 0.0, 0.0], [-10.385, -6.231, 1.597], [-6.231, -6.231, 1.597], [-6.231, -2.077, 1.597], [-2.077, -2.077, 1.597], [-8.308, -6.231, 3.195], [-4.154, -6.231, 3.195], [-4.154, -2.077, 3.195], [-8.308, -2.077, 3.195], [-8.308, -4.154, 4.557], [-4.154, -4.154, 4.557], [-4.154, 0.0, 4.557], [0.0, 0.0, 4.557], [-2.078, -4.156, 5.921], [-6.235, -4.171, 5.91], [-6.234, 0.002, 5.914], [-2.078, -0.022, 5.92], [-6.246, -2.087, 7.491], [-6.242, -6.252, 7.512], [-2.084, -2.091, 7.543], [-10.393, -6.232, 7.524], [-4.192, -2.098, 9.1], [-8.312, -6.247, 9.114], [-4.171, -6.255, 9.108], [-8.294, -2.098, 9.118], [-4.206, -0.023, 10.466], [-4.207, -4.176, 10.463], [-8.296, -0.021, 10.484], [-8.274, -4.175, 10.492], [-2.104, -4.164, 11.778], [-2.11, -0.06, 11.795], [-10.395, -8.343, 11.899], [-6.22, -4.176, 11.935], [-2.053, -2.127, 13.43], [-10.334, -6.183, 13.45], [-6.168, -6.356, 13.485], [-6.053, -2.092, 13.639], [-8.269, -5.565, 15.287], [-4.113, -7.208, 15.304], [-8.288, -2.24, 15.276], [-4.117, -0.605, 15.341], [-4.128, -3.88, 15.337], [-6.542, -3.89, 16.261], [-6.544, -0.59, 16.264], [-6.551, -7.21, 16.271], [-10.708, -5.572, 16.276], [-2.4, -2.237, 16.292], [-8.948, -7.219, 17.131], [-4.792, -5.56, 17.139], [-0.642, -0.577, 17.134], [-8.949, -3.901, 17.137], [-4.785, -2.237, 17.164], [-7.168, -2.244, 18.126], [-7.171, -5.563, 18.131], [-11.326, -7.228, 18.138], [-3.019, -3.903, 18.15], [-3.019, -0.576, 18.147], [-9.559, -5.565, 19.164], [-5.407, -7.222, 19.164], [-5.411, -0.576, 19.167], [-1.247, -2.24, 19.162], [-5.41, -3.901, 19.17], [-3.646, -5.563, 20.114], [-7.799, -7.222, 20.115], [-7.801, -0.578, 20.113], [-3.644, -2.239, 20.119], [-7.799, -3.901, 20.116], [-6.009, -5.566, 21.093], [-10.163, -7.228, 21.093], [-1.854, -0.579, 21.092], [-6.009, -2.24, 21.092], [-10.161, -3.903, 21.093], [-8.395, -5.563, 22.083], [-4.24, -7.225, 22.085], [-4.24, -0.578, 22.083], [-8.395, -2.239, 22.082], [-4.239, -3.903, 22.087], [-10.781, -5.562, 23.079], [-6.625, -7.227, 23.078], [-6.627, -0.576, 23.075], [-2.472, -2.242, 23.077], [-6.625, -3.898, 23.08], [-4.834, -5.563, 24.045], [-8.987, -7.228, 24.048], [-0.68, -0.578, 24.051], [-4.832, -2.238, 24.052], [-8.986, -3.897, 24.05], [-7.224, -5.562, 25.008], [-11.378, -7.227, 25.011], [-3.07, -0.578, 25.007], [-7.224, -2.236, 25.007], [-3.07, -3.9, 25.011]]}}, {"contact_face": "(101)", "contact_strains_percent": [-1.6, -3.0], "area_angstrom2": 103.5, "formula": "As55Ga24In30Si62W32", "electron_barrier_eV": 0.06, "hole_barrier_eV": 0.45, "interface_energy_J_per_m2": 1.77, "k_mesh": [4, 2, 1], "largest_force_eV_per_angstrom": 0.043, "relaxation_settled": true, "thickest_mixed_layer_angstrom": 0.0, "contact_atoms": 94, "contact_atoms_over_3.6_angstrom_from_the_semiconductors": 61, "structure_from_the_learned_potential": {"lattice_angstrom": [[8.308, 0.0, 0.0], [0.0, 12.462, 0.0], [1.889, 1.475, 39.312]], "species": ["Si", "Si", "Si", "Si", "Si", "Si", "Si", "Si", "Si", "Si", "Si", "Si", "Si", "Si", "Si", "Si", "W", "W", "W", "W", "W", "W", "W", "W", "Si", "Si", "Si", "Si", "Si", "Si", "Si", "As", "As", "As", "As", "As", "As", "In", "In", "In", "In", "In", "In", "As", "As", "As", "As", "As", "As", "Ga", "Ga", "Ga", "Ga", "Ga", "Ga", "As", "As", "As", "As", "As", "As", "In", "In", "In", "In", "In", "In", "As", "As", "As", "As", "As", "As", "Ga", "Ga", "Ga", "Ga", "Ga", "Ga", "As", "As", "As", "As", "As", "As", "In", "In", "In", "In", "In", "In", "As", "As", "As", "As", "As", "As", "Ga", "Ga", "Ga", "Ga", "Ga", "Ga", "As", "As", "As", "As", "As", "As", "In", "In", "In", "In", "In", "In", "As", "As", "As", "As", "As", "As", "Ga", "Ga", "Ga", "Ga", "Ga", "Ga", "As", "As", "As", "As", "As", "As", "In", "In", "In", "In", "In", "In", "As", "Si", "Si", "Si", "Si", "Si", "Si", "Si", "W", "W", "W", "W", "W", "W", "W", "W", "Si", "Si", "Si", "Si", "Si", "Si", "Si", "Si", "Si", "Si", "Si", "Si", "Si", "Si", "Si", "Si", "W", "W", "W", "W", "W", "W", "W", "W", "Si", "Si", "Si", "Si", "Si", "Si", "Si", "Si", "Si", "Si", "Si", "Si", "Si", "Si", "Si", "Si", "W", "W", "W", "W", "W", "W", "W", "W"], "cartesian_positions_angstrom": [[4.632, 6.238, -16.104], [0.491, 10.919, -16.068], [0.491, 1.56, -16.067], [4.636, 9.373, -16.074], [4.635, 3.104, -16.074], [0.486, 7.792, -16.07], [0.485, 4.684, -16.071], [4.637, 0.008, -16.024], [2.878, 7.811, -15.076], [2.877, 4.667, -15.075], [7.018, 6.24, -15.066], [7.03, 9.368, -15.044], [7.03, 3.11, -15.046], [7.046, 0.009, -15.045], [2.871, 10.97, -14.971], [2.87, 1.508, -14.969], [5.239, 4.686, -14.17], [1.082, 6.239, -14.186], [5.24, 7.792, -14.166], [1.077, 9.346, -14.139], [1.077, 3.135, -14.136], [5.262, 10.909, -14.149], [5.261, 1.57, -14.148], [1.04, 0.008, -14.096], [3.508, 6.241, -13.211], [3.566, 9.333, -13.171], [3.57, 3.147, -13.168], [7.706, 4.68, -13.159], [7.711, 7.796, -13.156], [7.646, 10.926, -13.088], [7.647, 1.554, -13.087], [4.634, 12.466, -12.19], [2.214, 12.467, -11.837], [1.866, 8.797, -11.688], [1.871, 3.675, -11.683], [5.98, 4.357, -11.665], [5.986, 8.121, -11.664], [2.113, 6.236, -10.69], [6.316, 1.885, -10.633], [6.316, 10.591, -10.631], [2.056, 10.661, -9.89], [2.06, 1.807, -9.89], [6.176, 6.238, -9.874], [0.167, 6.235, -8.728], [4.338, 2.04, -8.697], [4.336, 10.431, -8.697], [3.937, 6.237, -8.648], [8.15, 2.02, -8.615], [8.147, 10.455, -8.615], [-0.049, 0.006, -7.201], [8.328, 4.158, -7.318], [8.325, 8.314, -7.32], [4.227, 12.466, -7.289], [4.152, 4.137, -7.314], [4.152, 8.336, -7.313], [6.219, 0.0, -5.851], [6.24, 4.172, -5.947], [6.24, 8.291, -5.946], [2.103, 12.463, -5.942], [2.084, 4.13, -5.933], [2.081, 8.333, -5.934], [6.231, 10.385, -4.323], [6.231, 2.077, -4.323], [6.231, 6.231, -4.323], [2.077, 10.385, -4.323], [2.077, 2.077, -4.323], [2.077, 6.231, -4.323], [0.0, 10.385, -2.726], [8.308, 2.077, -2.726], [8.308, 6.231, -2.726], [4.154, 10.385, -2.726], [4.154, 2.077, -2.726], [4.154, 6.231, -2.726], [0.0, 0.0, -1.363], [8.308, 4.154, -1.363], [8.308, 8.308, -1.363], [4.154, 12.462, -1.363], [4.154, 4.154, -1.363], [4.154, 8.308, -1.363], [6.231, 0.0, 0.0], [6.231, 4.154, 0.0], [6.231, 8.308, 0.0], [2.077, 12.462, 0.0], [2.077, 4.154, 0.0], [2.077, 8.308, 0.0], [6.231, 10.385, 1.597], [6.231, 2.077, 1.597], [6.231, 6.231, 1.597], [2.077, 10.385, 1.597], [2.077, 2.077, 1.597], [2.077, 6.231, 1.597], [0.0, 10.385, 3.195], [8.308, 2.077, 3.195], [8.308, 6.231, 3.195], [4.154, 10.385, 3.195], [4.154, 2.077, 3.195], [4.154, 6.231, 3.195], [0.0, 0.0, 4.557], [8.308, 4.154, 4.557], [8.308, 8.308, 4.557], [4.154, 12.462, 4.557], [4.154, 4.154, 4.557], [4.154, 8.308, 4.557], [6.234, -0.007, 5.923], [6.232, 4.135, 5.927], [6.232, 8.317, 5.926], [2.075, 12.458, 5.928], [2.077, 4.155, 5.926], [2.077, 8.292, 5.926], [6.229, 6.227, 7.493], [2.071, 10.372, 7.512], [2.069, 2.079, 7.518], [6.227, 2.056, 7.53], [6.23, 10.393, 7.533], [2.078, 6.222, 7.536], [4.176, 6.222, 9.113], [8.288, 6.221, 9.119], [4.14, 10.391, 9.124], [4.142, 2.049, 9.127], [0.008, 10.371, 9.131], [8.309, 2.071, 9.135], [4.198, 4.132, 10.46], [4.194, 8.31, 10.463], [0.024, 12.45, 10.487], [8.3, 8.285, 10.493], [8.279, 4.156, 10.495], [4.109, 12.448, 10.52], [2.101, 4.145, 11.776], [6.239, 12.434, 11.795], [2.107, 8.29, 11.8], [6.231, 8.278, 11.899], [6.217, 4.138, 11.922], [2.04, 12.446, 11.982], [2.24, 6.204, 13.402], [6.188, 10.406, 13.464], [6.189, 1.988, 13.472], [2.022, 2.167, 13.516], [1.985, 10.275, 13.544], [5.817, 6.217, 13.584], [8.268, 6.156, 15.107], [4.144, 1.462, 15.287], [4.145, 10.848, 15.29], [8.284, 3.004, 15.289], [8.281, 9.311, 15.293], [4.122, 7.717, 15.309], [4.129, 4.602, 15.31], [8.298, 12.381, 15.328], [6.56, 4.61, 16.276], [6.56, 7.703, 16.277], [2.395, 9.284, 16.281], [2.4, 3.031, 16.281], [2.386, 12.387, 16.289], [6.549, 1.48, 16.3], [2.398, 6.156, 16.297], [6.548, 10.833, 16.303], [4.763, 3.035, 17.2], [4.762, 9.279, 17.204], [0.615, 7.725, 17.204], [0.616, 4.588, 17.204], [0.605, 1.483, 17.217], [4.766, 12.39, 17.22], [4.758, 6.158, 17.215], [0.603, 10.832, 17.223], [7.134, 6.156, 18.2], [2.975, 10.836, 18.208], [2.977, 1.482, 18.209], [7.133, 3.047, 18.211], [7.132, 9.268, 18.215], [2.978, 7.717, 18.218], [2.979, 4.597, 18.218], [7.136, 12.391, 18.234], [1.198, 3.039, 19.243], [5.352, 4.597, 19.241], [1.191, 6.156, 19.236], [5.352, 7.715, 19.237], [1.196, 9.277, 19.244], [5.347, 10.832, 19.247], [1.199, 12.39, 19.252], [5.349, 1.486, 19.245], [3.572, 3.038, 20.237], [7.724, 4.594, 20.232], [3.569, 6.151, 20.231], [7.722, 7.713, 20.23], [3.569, 9.276, 20.232], [7.724, 10.834, 20.239], [3.571, 12.391, 20.24], [7.724, 1.485, 20.24], [5.933, 3.034, 21.242], [1.778, 4.596, 21.233], [5.931, 6.147, 21.226], [1.777, 7.713, 21.227], [5.931, 9.28, 21.228], [1.78, 10.835, 21.239], [5.933, 12.398, 21.244], [1.78, 1.484, 21.235], [8.308, 3.038, 22.223], [4.151, 4.592, 22.235], [8.306, 6.152, 22.219], [4.153, 7.714, 22.204], [8.306, 9.276, 22.222], [4.152, 10.837, 22.236], [8.307, 12.392, 22.225], [4.151, 1.484, 22.233]]}, "structure_relaxed_in_r2scan": {"lattice_angstrom": [[8.308, 0.0, 0.0], [0.0, 12.462, 0.0], [1.854, 1.477, 39.365]], "species": ["Si", "Si", "Si", "Si", "Si", "Si", "Si", "Si", "Si", "Si", "Si", "Si", "Si", "Si", "Si", "Si", "W", "W", "W", "W", "W", "W", "W", "W", "Si", "Si", "Si", "Si", "Si", "Si", "Si", "As", "As", "As", "As", "As", "As", "In", "In", "In", "In", "In", "In", "As", "As", "As", "As", "As", "As", "Ga", "Ga", "Ga", "Ga", "Ga", "Ga", "As", "As", "As", "As", "As", "As", "In", "In", "In", "In", "In", "In", "As", "As", "As", "As", "As", "As", "Ga", "Ga", "Ga", "Ga", "Ga", "Ga", "As", "As", "As", "As", "As", "As", "In", "In", "In", "In", "In", "In", "As", "As", "As", "As", "As", "As", "Ga", "Ga", "Ga", "Ga", "Ga", "Ga", "As", "As", "As", "As", "As", "As", "In", "In", "In", "In", "In", "In", "As", "As", "As", "As", "As", "As", "Ga", "Ga", "Ga", "Ga", "Ga", "Ga", "As", "As", "As", "As", "As", "As", "In", "In", "In", "In", "In", "In", "As", "Si", "Si", "Si", "Si", "Si", "Si", "Si", "W", "W", "W", "W", "W", "W", "W", "W", "Si", "Si", "Si", "Si", "Si", "Si", "Si", "Si", "Si", "Si", "Si", "Si", "Si", "Si", "Si", "Si", "W", "W", "W", "W", "W", "W", "W", "W", "Si", "Si", "Si", "Si", "Si", "Si", "Si", "Si", "Si", "Si", "Si", "Si", "Si", "Si", "Si", "Si", "W", "W", "W", "W", "W", "W", "W", "W"], "cartesian_positions_angstrom": [[4.665, 6.236, -16.106], [0.52, 10.916, -16.099], [0.52, 1.557, -16.1], [4.668, 9.367, -16.091], [4.668, 3.106, -16.093], [0.509, 7.796, -16.084], [0.509, 4.676, -16.084], [4.66, 0.005, -16.04], [2.902, 7.83, -15.078], [2.902, 4.641, -15.078], [7.044, 6.236, -15.057], [7.052, 9.354, -15.055], [7.052, 3.117, -15.057], [7.072, 0.005, -15.089], [2.904, 10.94, -15.013], [2.904, 1.533, -15.014], [5.281, 4.666, -14.175], [1.129, 6.236, -14.199], [5.281, 7.805, -14.174], [1.118, 9.348, -14.14], [1.118, 3.124, -14.141], [5.3, 10.928, -14.139], [5.3, 1.545, -14.141], [1.105, 0.005, -14.118], [3.562, 6.236, -13.253], [3.62, 9.333, -13.156], [3.62, 3.139, -13.157], [7.758, 4.679, -13.164], [7.759, 7.792, -13.164], [7.697, 10.923, -13.18], [7.696, 1.55, -13.18], [4.617, 12.468, -12.124], [2.194, 12.467, -11.789], [1.938, 8.851, -11.67], [1.938, 3.62, -11.67], [6.083, 4.37, -11.634], [6.083, 8.101, -11.633], [2.12, 6.235, -10.747], [6.224, 1.892, -10.656], [6.226, 10.58, -10.658], [2.072, 10.678, -9.853], [2.071, 1.793, -9.854], [6.208, 6.235, -9.864], [0.201, 6.233, -8.735], [4.331, 2.043, -8.653], [4.332, 10.425, -8.654], [3.933, 6.233, -8.679], [8.11, 2.007, -8.663], [8.11, 10.46, -8.664], [-0.087, 0.002, -7.227], [8.29, 4.16, -7.339], [8.29, 8.306, -7.339], [4.202, 12.464, -7.256], [4.109, 4.142, -7.312], [4.109, 8.325, -7.313], [6.208, 0.0, -5.841], [6.211, 4.176, -5.952], [6.211, 8.288, -5.953], [2.065, 12.463, -5.944], [2.045, 4.128, -5.932], [2.045, 8.336, -5.932], [6.231, 10.385, -4.323], [6.231, 2.077, -4.323], [6.231, 6.231, -4.323], [2.077, 10.385, -4.323], [2.077, 2.077, -4.323], [2.077, 6.231, -4.323], [0.0, 10.385, -2.726], [8.308, 2.077, -2.726], [8.308, 6.231, -2.726], [4.154, 10.385, -2.726], [4.154, 2.077, -2.726], [4.154, 6.231, -2.726], [0.0, 0.0, -1.363], [8.308, 4.154, -1.363], [8.308, 8.308, -1.363], [4.154, 12.462, -1.363], [4.154, 4.154, -1.363], [4.154, 8.308, -1.363], [6.231, 0.0, 0.0], [6.231, 4.154, 0.0], [6.231, 8.308, 0.0], [2.077, 12.462, 0.0], [2.077, 4.154, 0.0], [2.077, 8.308, 0.0], [6.231, 10.385, 1.597], [6.231, 2.077, 1.597], [6.231, 6.231, 1.597], [2.077, 10.385, 1.597], [2.077, 2.077, 1.597], [2.077, 6.231, 1.597], [0.0, 10.385, 3.195], [8.308, 2.077, 3.195], [8.308, 6.231, 3.195], [4.154, 10.385, 3.195], [4.154, 2.077, 3.195], [4.154, 6.231, 3.195], [0.0, 0.0, 4.557], [8.308, 4.154, 4.557], [8.308, 8.308, 4.557], [4.154, 12.462, 4.557], [4.154, 4.154, 4.557], [4.154, 8.308, 4.557], [6.233, -0.004, 5.92], [6.232, 4.142, 5.92], [6.232, 8.318, 5.919], [2.076, 12.46, 5.919], [2.078, 4.159, 5.92], [2.078, 8.296, 5.92], [6.23, 6.23, 7.497], [2.077, 10.374, 7.508], [2.076, 2.081, 7.511], [6.237, 2.064, 7.526], [6.238, 10.39, 7.532], [2.081, 6.226, 7.536], [4.174, 6.228, 9.11], [8.292, 6.226, 9.11], [4.147, 10.391, 9.111], [4.15, 2.058, 9.109], [0.015, 10.37, 9.12], [8.318, 2.079, 9.119], [4.182, 4.135, 10.456], [4.174, 8.316, 10.466], [0.042, 12.455, 10.467], [8.297, 8.287, 10.491], [8.286, 4.162, 10.486], [4.127, 12.455, 10.498], [2.095, 4.137, 11.798], [6.258, 12.447, 11.786], [2.093, 8.33, 11.825], [6.223, 8.289, 11.884], [6.218, 4.144, 11.896], [2.063, 12.457, 11.937], [2.226, 6.221, 13.401], [6.158, 10.421, 13.457], [6.152, 2.0, 13.465], [1.969, 2.133, 13.526], [1.932, 10.346, 13.568], [5.88, 6.218, 13.567], [8.229, 6.156, 15.081], [4.116, 1.478, 15.286], [4.119, 10.83, 15.285], [8.268, 2.994, 15.323], [8.268, 9.317, 15.335], [4.125, 7.736, 15.369], [4.129, 4.584, 15.358], [8.288, 12.381, 15.333], [6.53, 4.604, 16.296], [6.53, 7.708, 16.298], [2.37, 9.286, 16.315], [2.373, 3.026, 16.31], [2.366, 12.384, 16.299], [6.532, 1.487, 16.316], [2.387, 6.158, 16.294], [6.532, 10.824, 16.321], [4.758, 3.024, 17.207], [4.758, 9.289, 17.215], [0.613, 7.726, 17.226], [0.614, 4.584, 17.223], [0.6, 1.476, 17.22], [4.764, 12.387, 17.211], [4.753, 6.155, 17.227], [0.597, 10.837, 17.229], [7.138, 6.154, 18.22], [2.983, 10.834, 18.23], [2.984, 1.478, 18.227], [7.139, 3.039, 18.233], [7.137, 9.272, 18.24], [2.988, 7.712, 18.239], [2.988, 4.598, 18.236], [7.141, 12.388, 18.248], [1.206, 3.039, 19.258], [5.358, 4.596, 19.262], [1.2, 6.154, 19.251], [5.358, 7.712, 19.259], [1.204, 9.273, 19.264], [5.354, 10.832, 19.267], [1.207, 12.387, 19.269], [5.358, 1.484, 19.266], [3.573, 3.036, 20.258], [7.724, 4.597, 20.257], [3.57, 6.152, 20.262], [7.722, 7.712, 20.262], [3.571, 9.275, 20.262], [7.722, 10.829, 20.264], [3.573, 12.392, 20.262], [7.725, 1.484, 20.26], [5.94, 3.037, 21.258], [1.78, 4.595, 21.252], [5.931, 6.152, 21.251], [1.778, 7.714, 21.251], [5.931, 9.274, 21.254], [1.779, 10.832, 21.258], [5.94, 12.391, 21.26], [1.785, 1.482, 21.252], [8.309, 3.034, 22.25], [4.15, 4.587, 22.264], [8.305, 6.15, 22.243], [4.148, 7.713, 22.247], [8.305, 9.276, 22.248], [4.151, 10.84, 22.266], [8.309, 12.395, 22.254], [4.156, 1.483, 22.257]]}}, {"contact_face": "(001)", "contact_strains_percent": [2.3, 2.3], "area_angstrom2": 86.3, "formula": "As44Ga20In20Si48W24", "electron_barrier_eV": -0.11, "hole_barrier_eV": 0.63, "interface_energy_J_per_m2": 2.17, "rough_electron_barriers_at_the_semiconductors_upper_and_lower_faces_from_the_field_in_its_middle_eV": [0.03, -0.26], "k_mesh": [4, 4, 1], "largest_force_eV_per_angstrom": 0.251, "relaxation_settled": true, "thickest_mixed_layer_angstrom": 0.4, "contact_atoms": 72, "contact_atoms_over_3.6_angstrom_from_the_semiconductors": 46, "structure_from_the_learned_potential": {"lattice_angstrom": [[4.154, 8.308, 0.0], [-8.308, 4.154, 0.0], [-0.057, 3.979, 37.466]], "species": ["W", "W", "W", "W", "W", "W", "W", "W", "Si", "Si", "Si", "Si", "Si", "Si", "Si", "Si", "Si", "Si", "As", "As", "As", "As", "As", "In", "In", "In", "In", "In", "As", "As", "As", "As", "As", "Ga", "Ga", "Ga", "Ga", "Ga", "As", "As", "As", "As", "As", "In", "In", "In", "In", "In", "As", "As", "As", "As", "As", "Ga", "Ga", "Ga", "Ga", "Ga", "As", "As", "As", "As", "As", "In", "In", "In", "In", "In", "As", "As", "As", "As", "As", "Ga", "Ga", "Ga", "Ga", "Ga", "As", "As", "As", "As", "As", "In", "In", "In", "In", "In", "As", "As", "As", "As", "As", "Ga", "Ga", "Ga", "Ga", "Ga", "As", "As", "As", "Si", "As", "Si", "Si", "Si", "Si", "Si", "W", "W", "W", "W", "W", "W", "W", "W", "Si", "Si", "Si", "Si", "Si", "Si", "Si", "Si", "Si", "Si", "Si", "Si", "Si", "Si", "Si", "Si", "W", "W", "W", "W", "W", "W", "W", "W", "Si", "Si", "Si", "Si", "Si", "Si", "Si", "Si", "Si", "Si", "Si", "Si", "Si", "Si", "Si", "Si"], "cartesian_positions_angstrom": [[-2.558, 5.768, -15.523], [-1.549, 2.606, -15.526], [-5.672, 4.721, -15.489], [1.559, 3.666, -15.483], [-0.472, 9.922, -15.439], [0.518, 6.769, -15.436], [3.676, 7.814, -15.412], [-3.625, 8.883, -15.402], [-4.597, 6.609, -14.23], [0.502, 1.749, -14.241], [2.556, 5.758, -14.235], [-2.492, 10.955, -14.226], [-3.509, 3.717, -14.212], [-0.606, 4.656, -14.208], [-1.49, 7.86, -14.178], [1.535, 8.828, -14.189], [4.102, 8.344, -12.86], [-4.103, 8.339, -12.854], [-2.059, 4.171, -12.224], [2.022, 4.344, -11.972], [-6.199, 3.947, -11.95], [-2.027, 8.207, -11.775], [2.033, 8.44, -11.777], [-6.222, 6.244, -10.393], [-2.13, 6.05, -10.3], [-2.011, 2.285, -10.299], [2.055, 6.24, -10.169], [-2.058, 10.373, -10.145], [0.044, 2.109, -8.695], [-4.184, 6.206, -8.694], [-0.062, 6.219, -8.663], [-4.081, 2.102, -8.661], [-4.16, 10.388, -8.605], [-4.162, 4.157, -7.28], [-4.157, 8.288, -7.283], [0.006, 0.028, -7.285], [0.017, 4.16, -7.284], [0.005, 8.313, -7.303], [-6.231, 4.16, -5.921], [2.082, 4.148, -5.92], [2.077, 8.309, -5.933], [-2.072, 4.154, -5.931], [-2.07, 8.308, -5.935], [-2.077, 10.385, -4.323], [-6.231, 6.231, -4.323], [2.077, 6.231, -4.323], [-2.077, 2.077, -4.323], [-2.077, 6.231, -4.323], [-4.154, 2.077, -2.726], [-4.154, 6.231, -2.726], [-4.154, 10.385, -2.726], [0.0, 2.077, -2.726], [0.0, 6.231, -2.726], [-4.154, 4.154, -1.363], [-4.154, 8.308, -1.363], [0.0, 0.0, -1.363], [0.0, 4.154, -1.363], [0.0, 8.308, -1.363], [-6.231, 4.154, 0.0], [2.077, 4.154, 0.0], [2.077, 8.308, 0.0], [-2.077, 4.154, 0.0], [-2.077, 8.308, 0.0], [-2.077, 10.385, 1.597], [-6.231, 6.231, 1.597], [2.077, 6.231, 1.597], [-2.077, 2.077, 1.597], [-2.077, 6.231, 1.597], [-4.154, 2.077, 3.195], [-4.154, 6.231, 3.195], [-4.154, 10.385, 3.195], [0.0, 2.077, 3.195], [0.0, 6.231, 3.195], [-4.154, 4.154, 4.557], [-4.154, 8.308, 4.557], [0.0, 0.0, 4.557], [0.0, 4.154, 4.557], [0.0, 8.308, 4.557], [-6.243, 4.152, 5.956], [2.084, 4.195, 5.921], [2.096, 8.318, 5.968], [-2.076, 4.117, 5.923], [-2.091, 8.26, 5.894], [-2.172, 6.186, 7.493], [-2.085, 10.309, 7.476], [-6.294, 6.294, 7.502], [2.198, 6.241, 7.575], [-2.074, 2.091, 7.582], [-0.026, 6.377, 8.994], [-4.24, 6.101, 9.125], [-4.213, 2.103, 9.145], [-0.005, 2.176, 9.21], [-4.016, 10.238, 9.228], [0.034, 4.414, 10.384], [0.176, 8.359, 10.428], [-7.578, 4.15, 10.391], [-4.864, 4.08, 10.491], [-4.081, 8.047, 10.566], [2.49, 8.153, 11.534], [2.086, 4.26, 11.682], [-1.28, 4.914, 12.392], [-3.538, 4.224, 12.523], [-0.561, 8.584, 12.863], [-3.605, 7.583, 12.97], [-5.836, 3.487, 13.042], [-6.756, 6.608, 13.075], [-1.66, 1.577, 13.112], [-4.755, 10.722, 13.144], [-2.637, 9.732, 14.259], [-3.739, 2.396, 14.304], [-5.693, 8.68, 14.304], [-4.752, 5.579, 14.307], [1.582, 7.727, 14.309], [-1.608, 6.654, 14.304], [-7.809, 4.532, 14.339], [-0.539, 3.407, 14.348], [0.516, 5.593, 15.386], [-2.64, 4.515, 15.454], [-3.67, 7.647, 15.538], [-0.564, 8.655, 15.557], [-5.759, 3.498, 15.578], [-6.793, 6.628, 15.586], [-1.601, 1.406, 15.598], [-4.702, 10.767, 15.596], [-0.565, 3.523, 16.859], [-7.818, 4.544, 16.87], [-4.686, 5.574, 16.863], [-3.67, 2.462, 16.863], [1.504, 7.636, 16.856], [-5.752, 8.694, 16.867], [-2.628, 9.715, 16.848], [-1.587, 6.584, 16.84], [-2.637, 4.523, 18.143], [-1.595, 1.418, 18.177], [-6.779, 6.613, 18.174], [-5.747, 3.5, 18.156], [-0.556, 8.688, 18.151], [0.487, 5.569, 18.127], [-4.706, 10.774, 18.156], [-3.668, 7.65, 18.147], [-0.551, 3.491, 19.423], [-7.821, 4.542, 19.434], [-4.702, 5.577, 19.437], [-3.675, 2.451, 19.44], [1.517, 7.645, 19.432], [-5.739, 8.697, 19.432], [-2.628, 9.735, 19.419], [-1.592, 6.603, 19.41], [-2.631, 4.507, 20.722], [-1.598, 1.425, 20.737], [-6.777, 6.605, 20.736], [-5.742, 3.522, 20.735], [-0.551, 8.673, 20.718], [0.49, 5.551, 20.712], [-4.712, 10.794, 20.735], [-3.669, 7.661, 20.714]]}, "structure_relaxed_in_r2scan": {"lattice_angstrom": [[4.154, 8.308, 0.0], [-8.308, 4.154, 0.0], [-0.098, 3.916, 37.38]], "species": ["W", "W", "W", "W", "W", "W", "W", "W", "Si", "Si", "Si", "Si", "Si", "Si", "Si", "Si", "Si", "Si", "As", "As", "As", "As", "As", "In", "In", "In", "In", "In", "As", "As", "As", "As", "As", "Ga", "Ga", "Ga", "Ga", "Ga", "As", "As", "As", "As", "As", "In", "In", "In", "In", "In", "As", "As", "As", "As", "As", "Ga", "Ga", "Ga", "Ga", "Ga", "As", "As", "As", "As", "As", "In", "In", "In", "In", "In", "As", "As", "As", "As", "As", "Ga", "Ga", "Ga", "Ga", "Ga", "As", "As", "As", "As", "As", "In", "In", "In", "In", "In", "As", "As", "As", "As", "As", "Ga", "Ga", "Ga", "Ga", "Ga", "As", "As", "As", "Si", "As", "Si", "Si", "Si", "Si", "Si", "W", "W", "W", "W", "W", "W", "W", "W", "Si", "Si", "Si", "Si", "Si", "Si", "Si", "Si", "Si", "Si", "Si", "Si", "Si", "Si", "Si", "Si", "W", "W", "W", "W", "W", "W", "W", "W", "Si", "Si", "Si", "Si", "Si", "Si", "Si", "Si", "Si", "Si", "Si", "Si", "Si", "Si", "Si", "Si"], "cartesian_positions_angstrom": [[-2.474, 5.818, -15.42], [-1.516, 2.648, -15.432], [-5.61, 4.76, -15.367], [1.599, 3.766, -15.198], [-0.423, 9.988, -15.378], [0.565, 6.848, -15.374], [3.749, 7.884, -15.347], [-3.581, 8.938, -15.317], [-4.459, 6.646, -14.14], [0.473, 1.748, -14.136], [2.655, 5.92, -14.111], [-2.457, 11.003, -14.146], [-3.441, 3.759, -14.118], [-0.617, 4.688, -14.1], [-1.446, 7.971, -14.118], [1.578, 8.866, -14.144], [4.031, 8.319, -12.797], [-4.001, 8.432, -12.832], [-2.03, 4.154, -12.104], [1.999, 4.169, -12.18], [-6.218, 3.929, -11.954], [-1.949, 8.206, -11.717], [1.938, 8.442, -11.749], [-6.241, 6.213, -10.422], [-2.169, 6.048, -10.257], [-2.027, 2.254, -10.238], [1.926, 6.162, -10.349], [-2.053, 10.36, -10.155], [0.053, 2.072, -8.674], [-4.232, 6.201, -8.672], [-0.067, 6.182, -8.657], [-4.114, 2.099, -8.621], [-4.247, 10.338, -8.728], [-4.188, 4.159, -7.257], [-4.18, 8.287, -7.313], [-0.032, -0.022, -7.332], [0.013, 4.124, -7.275], [-0.003, 8.292, -7.298], [-6.274, 4.146, -5.929], [2.079, 4.15, -5.916], [2.07, 8.299, -5.936], [-2.082, 4.155, -5.928], [-2.094, 8.309, -5.949], [-2.077, 10.385, -4.323], [-6.231, 6.231, -4.323], [2.077, 6.231, -4.323], [-2.077, 2.077, -4.323], [-2.077, 6.231, -4.323], [-4.154, 2.077, -2.726], [-4.154, 6.231, -2.726], [-4.154, 10.385, -2.726], [0.0, 2.077, -2.726], [0.0, 6.231, -2.726], [-4.154, 4.154, -1.363], [-4.154, 8.308, -1.363], [0.0, 0.0, -1.363], [0.0, 4.154, -1.363], [0.0, 8.308, -1.363], [-6.231, 4.154, 0.0], [2.077, 4.154, 0.0], [2.077, 8.308, 0.0], [-2.077, 4.154, 0.0], [-2.077, 8.308, 0.0], [-2.077, 10.385, 1.597], [-6.231, 6.231, 1.597], [2.077, 6.231, 1.597], [-2.077, 2.077, 1.597], [-2.077, 6.231, 1.597], [-4.154, 2.077, 3.195], [-4.154, 6.231, 3.195], [-4.154, 10.385, 3.195], [0.0, 2.077, 3.195], [0.0, 6.231, 3.195], [-4.154, 4.154, 4.557], [-4.154, 8.308, 4.557], [0.0, 0.0, 4.557], [0.0, 4.154, 4.557], [0.0, 8.308, 4.557], [-6.241, 4.166, 5.942], [2.082, 4.204, 5.905], [2.09, 8.326, 5.95], [-2.078, 4.132, 5.906], [-2.09, 8.252, 5.884], [-2.176, 6.186, 7.51], [-2.063, 10.311, 7.457], [-6.274, 6.31, 7.51], [2.18, 6.25, 7.563], [-2.095, 2.105, 7.565], [-0.028, 6.368, 9.004], [-4.238, 6.092, 9.152], [-4.211, 2.115, 9.146], [-0.023, 2.198, 9.169], [-4.026, 10.235, 9.176], [0.025, 4.39, 10.396], [0.182, 8.36, 10.436], [-7.619, 4.147, 10.293], [-5.007, 4.07, 10.509], [-4.079, 8.079, 10.589], [2.515, 8.184, 11.526], [2.088, 4.333, 11.664], [-1.304, 4.906, 12.381], [-3.572, 4.186, 12.507], [-0.499, 8.558, 12.857], [-3.603, 7.547, 12.977], [-5.829, 3.499, 13.041], [-6.736, 6.695, 13.077], [-1.633, 1.56, 13.13], [-4.702, 10.769, 13.178], [-2.622, 9.738, 14.231], [-3.729, 2.376, 14.29], [-5.689, 8.691, 14.317], [-4.744, 5.594, 14.274], [1.605, 7.744, 14.317], [-1.586, 6.645, 14.303], [-7.809, 4.551, 14.379], [-0.525, 3.415, 14.351], [0.546, 5.609, 15.43], [-2.626, 4.514, 15.449], [-3.653, 7.654, 15.538], [-0.545, 8.641, 15.571], [-5.763, 3.494, 15.563], [-6.776, 6.653, 15.582], [-1.593, 1.407, 15.61], [-4.665, 10.762, 15.615], [-0.546, 3.522, 16.879], [-7.806, 4.547, 16.888], [-4.681, 5.565, 16.859], [-3.657, 2.474, 16.87], [1.531, 7.65, 16.881], [-5.737, 8.686, 16.873], [-2.609, 9.717, 16.852], [-1.583, 6.58, 16.853], [-2.627, 4.53, 18.125], [-1.586, 1.41, 18.195], [-6.763, 6.613, 18.176], [-5.732, 3.488, 18.147], [-0.536, 8.685, 18.168], [0.509, 5.578, 18.143], [-4.7, 10.771, 18.192], [-3.653, 7.649, 18.146], [-0.532, 3.5, 19.422], [-7.816, 4.531, 19.439], [-4.69, 5.575, 19.424], [-3.667, 2.444, 19.437], [1.534, 7.651, 19.468], [-5.72, 8.694, 19.445], [-2.615, 9.724, 19.417], [-1.575, 6.612, 19.411], [-2.623, 4.504, 20.703], [-1.591, 1.452, 20.768], [-6.771, 6.576, 20.732], [-5.726, 3.512, 20.723], [-0.518, 8.642, 20.742], [0.518, 5.56, 20.755], [-4.702, 10.796, 20.775], [-3.659, 7.675, 20.714]]}}, {"contact_face": "(112)", "contact_strains_percent": [2.9, 2.3], "area_angstrom2": 86.3, "formula": "As45Ga20In20Si55W24", "electron_barrier_eV": -0.15, "hole_barrier_eV": 0.67, "interface_energy_J_per_m2": 1.99, "rough_electron_barriers_at_the_semiconductors_upper_and_lower_faces_from_the_field_in_its_middle_eV": [0.02, -0.32], "k_mesh": [4, 4, 1], "largest_force_eV_per_angstrom": 0.06, "relaxation_settled": true, "thickest_mixed_layer_angstrom": 0.0, "contact_atoms": 79, "contact_atoms_over_3.6_angstrom_from_the_semiconductors": 55, "structure_from_the_learned_potential": {"lattice_angstrom": [[4.154, 8.308, 0.0], [-8.308, 4.154, 0.0], [-2.585, -0.144, 38.822]], "species": ["W", "W", "W", "W", "Si", "Si", "Si", "Si", "Si", "Si", "Si", "Si", "W", "W", "W", "W", "Si", "Si", "Si", "Si", "Si", "Si", "Si", "As", "As", "As", "As", "As", "In", "In", "In", "In", "In", "As", "As", "As", "As", "As", "Ga", "Ga", "Ga", "Ga", "Ga", "As", "As", "As", "As", "As", "In", "In", "In", "In", "In", "As", "As", "As", "As", "As", "Ga", "Ga", "Ga", "Ga", "Ga", "As", "As", "As", "As", "As", "In", "In", "In", "In", "In", "As", "As", "As", "As", "As", "Ga", "Ga", "Ga", "Ga", "Ga", "As", "As", "As", "As", "As", "In", "In", "In", "In", "In", "As", "As", "As", "As", "As", "Ga", "Ga", "Ga", "Ga", "Ga", "As", "As", "As", "As", "As", "Si", "Si", "Si", "Si", "Si", "Si", "Si", "Si", "W", "W", "W", "W", "Si", "Si", "Si", "Si", "Si", "Si", "Si", "Si", "W", "W", "W", "W", "Si", "Si", "Si", "Si", "Si", "Si", "Si", "Si", "W", "W", "W", "W", "Si", "Si", "Si", "Si", "Si", "Si", "Si", "Si", "W", "W", "W", "W", "Si", "Si", "Si", "Si", "Si", "Si", "Si", "Si"], "cartesian_positions_angstrom": [[2.525, 5.322, -16.318], [-1.629, 7.425, -16.304], [-3.713, 3.258, -16.278], [0.424, 1.181, -16.245], [-0.081, 5.322, -15.702], [-4.207, 7.424, -15.662], [-6.281, 3.297, -15.596], [-2.205, 1.204, -15.559], [3.638, 7.429, -15.02], [1.436, 3.176, -14.947], [-0.572, 9.406, -14.937], [-2.656, 5.409, -14.891], [-1.127, 3.352, -14.406], [-5.189, 5.392, -14.397], [0.971, 7.307, -14.376], [-3.171, 9.503, -14.372], [-1.418, 7.312, -13.732], [2.761, 5.659, -13.73], [-3.649, 3.559, -13.55], [-0.448, 1.159, -13.444], [0.223, 5.052, -13.188], [-4.642, 7.478, -13.114], [-1.743, 11.167, -13.004], [-6.703, 5.0, -12.356], [1.965, 8.363, -12.152], [-2.679, 8.183, -11.955], [-1.956, 3.927, -11.877], [1.942, 4.304, -11.638], [-1.949, 10.458, -10.438], [-2.041, 6.097, -10.336], [-2.186, 1.922, -10.237], [2.276, 6.522, -10.257], [-6.336, 6.272, -10.067], [0.067, 6.273, -8.759], [-3.995, 10.452, -8.693], [-4.119, 6.208, -8.697], [-0.051, 10.368, -8.624], [-0.121, 2.043, -8.586], [-4.144, 4.152, -7.273], [-4.132, 8.335, -7.336], [0.02, -0.014, -7.228], [-0.001, 4.197, -7.315], [-0.032, 8.282, -7.284], [-6.208, 4.16, -5.908], [2.09, 4.161, -5.97], [2.061, 8.296, -5.93], [-2.064, 4.165, -5.935], [-2.09, 8.302, -5.929], [-2.077, 10.385, -4.323], [-6.231, 6.231, -4.323], [2.077, 6.231, -4.323], [-2.077, 2.077, -4.323], [-2.077, 6.231, -4.323], [-4.154, 2.077, -2.726], [-4.154, 6.231, -2.726], [-4.154, 10.385, -2.726], [0.0, 2.077, -2.726], [0.0, 6.231, -2.726], [-4.154, 4.154, -1.363], [-4.154, 8.308, -1.363], [0.0, 0.0, -1.363], [0.0, 4.154, -1.363], [0.0, 8.308, -1.363], [-6.231, 4.154, 0.0], [2.077, 4.154, 0.0], [2.077, 8.308, 0.0], [-2.077, 4.154, 0.0], [-2.077, 8.308, 0.0], [-2.077, 10.385, 1.597], [-6.231, 6.231, 1.597], [2.077, 6.231, 1.597], [-2.077, 2.077, 1.597], [-2.077, 6.231, 1.597], [-4.154, 2.077, 3.195], [-4.154, 6.231, 3.195], [-4.154, 10.385, 3.195], [0.0, 2.077, 3.195], [0.0, 6.231, 3.195], [-4.154, 4.154, 4.557], [-4.154, 8.308, 4.557], [0.0, 0.0, 4.557], [0.0, 4.154, 4.557], [0.0, 8.308, 4.557], [-6.246, 4.142, 5.922], [2.076, 4.156, 5.95], [2.089, 8.302, 5.918], [-2.062, 4.141, 5.93], [-2.089, 8.308, 5.936], [-2.038, 2.058, 7.516], [-6.289, 6.21, 7.519], [-2.142, 10.389, 7.531], [-2.06, 6.221, 7.516], [2.144, 6.25, 7.531], [-0.01, 10.385, 9.052], [-4.183, 6.102, 9.059], [0.054, 6.34, 9.094], [-0.02, 2.015, 9.202], [-4.151, 10.396, 9.246], [-0.009, 4.23, 10.339], [-4.15, 8.164, 10.37], [0.003, 8.426, 10.494], [-4.229, 4.042, 10.493], [4.15, 8.29, 10.766], [-2.088, 4.432, 11.655], [-6.251, 8.086, 11.674], [-2.088, 8.193, 11.799], [1.931, 8.553, 12.081], [-6.139, 4.046, 12.163], [-5.922, 6.231, 13.129], [-2.041, 6.305, 13.284], [-1.508, 3.395, 13.662], [-3.098, 9.316, 13.646], [1.502, 6.974, 13.736], [-5.766, 9.068, 13.819], [-3.838, 2.965, 14.228], [0.439, 1.048, 14.221], [-2.112, 1.071, 14.757], [-2.184, 11.364, 14.785], [-4.22, 7.254, 14.807], [-0.102, 5.183, 14.828], [3.59, 7.235, 15.354], [-0.582, 9.326, 15.395], [1.498, 3.191, 15.382], [-2.676, 5.238, 15.422], [-5.266, 5.173, 15.974], [0.89, 7.272, 16.089], [-3.165, 9.29, 16.105], [-1.081, 3.118, 16.132], [0.434, 1.033, 16.736], [2.534, 5.197, 16.746], [-3.713, 3.09, 16.762], [-1.622, 7.262, 16.772], [-0.055, 5.203, 17.35], [-4.227, 7.262, 17.34], [2.013, 9.349, 17.366], [-2.144, 11.435, 17.365], [3.553, 7.246, 18.001], [-0.598, 9.326, 18.02], [1.492, 3.096, 17.998], [-2.673, 5.176, 18.01], [-5.27, 5.181, 18.646], [-1.112, 3.108, 18.68], [-3.182, 9.352, 18.677], [0.98, 7.279, 18.667], [2.54, 5.205, 19.291], [-1.62, 7.281, 19.292], [0.461, 1.05, 19.312], [-3.701, 3.126, 19.319], [-2.153, 11.41, 19.977], [2.003, 9.332, 19.996], [-4.227, 7.255, 19.94], [-0.068, 5.178, 19.947], [-2.671, 5.195, 20.585], [1.496, 3.116, 20.589], [-0.588, 9.337, 20.627], [3.567, 7.273, 20.615], [-3.169, 9.372, 21.274], [0.98, 7.278, 21.256], [-5.254, 5.21, 21.263], [-1.094, 3.134, 21.272], [-3.728, 3.096, 21.886], [0.449, 1.03, 21.897], [-1.612, 7.252, 21.898], [2.54, 5.194, 21.9]]}, "structure_relaxed_in_r2scan": {"lattice_angstrom": [[4.154, 8.308, 0.0], [-8.308, 4.154, 0.0], [-2.596, -0.203, 38.814]], "species": ["W", "W", "W", "W", "Si", "Si", "Si", "Si", "Si", "Si", "Si", "Si", "W", "W", "W", "W", "Si", "Si", "Si", "Si", "Si", "Si", "Si", "As", "As", "As", "As", "As", "In", "In", "In", "In", "In", "As", "As", "As", "As", "As", "Ga", "Ga", "Ga", "Ga", "Ga", "As", "As", "As", "As", "As", "In", "In", "In", "In", "In", "As", "As", "As", "As", "As", "Ga", "Ga", "Ga", "Ga", "Ga", "As", "As", "As", "As", "As", "In", "In", "In", "In", "In", "As", "As", "As", "As", "As", "Ga", "Ga", "Ga", "Ga", "Ga", "As", "As", "As", "As", "As", "In", "In", "In", "In", "In", "As", "As", "As", "As", "As", "Ga", "Ga", "Ga", "Ga", "Ga", "As", "As", "As", "As", "As", "Si", "Si", "Si", "Si", "Si", "Si", "Si", "Si", "W", "W", "W", "W", "Si", "Si", "Si", "Si", "Si", "Si", "Si", "Si", "W", "W", "W", "W", "Si", "Si", "Si", "Si", "Si", "Si", "Si", "Si", "W", "W", "W", "W", "Si", "Si", "Si", "Si", "Si", "Si", "Si", "Si", "W", "W", "W", "W", "Si", "Si", "Si", "Si", "Si", "Si", "Si", "Si"], "cartesian_positions_angstrom": [[2.516, 5.398, -16.346], [-1.658, 7.478, -16.229], [-3.742, 3.33, -16.247], [0.415, 1.254, -16.167], [-0.112, 5.409, -15.676], [-4.236, 7.485, -15.636], [-6.338, 3.349, -15.574], [-2.214, 1.276, -15.538], [3.586, 7.446, -14.976], [1.457, 3.316, -14.915], [-0.554, 9.574, -14.866], [-2.734, 5.412, -14.926], [-1.139, 3.411, -14.396], [-5.248, 5.436, -14.386], [0.972, 7.339, -14.369], [-3.224, 9.549, -14.374], [-1.376, 7.592, -13.727], [2.669, 5.55, -13.849], [-3.772, 3.519, -13.593], [-0.491, 1.246, -13.423], [0.396, 4.941, -13.19], [-4.763, 7.531, -13.043], [-1.919, 11.303, -12.995], [-6.755, 5.143, -12.33], [2.004, 8.361, -12.131], [-2.728, 8.251, -11.957], [-2.137, 3.883, -11.927], [1.925, 4.251, -11.399], [-1.917, 10.525, -10.44], [-2.057, 6.055, -10.429], [-2.229, 1.905, -10.255], [2.329, 6.536, -10.24], [-6.363, 6.223, -9.948], [0.05, 6.288, -8.791], [-3.955, 10.454, -8.658], [-4.086, 6.192, -8.689], [-0.05, 10.37, -8.584], [-0.191, 2.017, -8.547], [-4.132, 4.158, -7.259], [-4.133, 8.32, -7.342], [0.003, -0.026, -7.199], [-0.009, 4.205, -7.344], [-0.049, 8.263, -7.288], [-6.208, 4.164, -5.898], [2.08, 4.158, -5.976], [2.04, 8.288, -5.915], [-2.054, 4.168, -5.923], [-2.1, 8.301, -5.919], [-2.077, 10.385, -4.323], [-6.231, 6.231, -4.323], [2.077, 6.231, -4.323], [-2.077, 2.077, -4.323], [-2.077, 6.231, -4.323], [-4.154, 2.077, -2.726], [-4.154, 6.231, -2.726], [-4.154, 10.385, -2.726], [0.0, 2.077, -2.726], [0.0, 6.231, -2.726], [-4.154, 4.154, -1.363], [-4.154, 8.308, -1.363], [0.0, 0.0, -1.363], [0.0, 4.154, -1.363], [0.0, 8.308, -1.363], [-6.231, 4.154, 0.0], [2.077, 4.154, 0.0], [2.077, 8.308, 0.0], [-2.077, 4.154, 0.0], [-2.077, 8.308, 0.0], [-2.077, 10.385, 1.597], [-6.231, 6.231, 1.597], [2.077, 6.231, 1.597], [-2.077, 2.077, 1.597], [-2.077, 6.231, 1.597], [-4.154, 2.077, 3.195], [-4.154, 6.231, 3.195], [-4.154, 10.385, 3.195], [0.0, 2.077, 3.195], [0.0, 6.231, 3.195], [-4.154, 4.154, 4.557], [-4.154, 8.308, 4.557], [0.0, 0.0, 4.557], [0.0, 4.154, 4.557], [0.0, 8.308, 4.557], [-6.245, 4.152, 5.911], [2.077, 4.161, 5.932], [2.092, 8.31, 5.901], [-2.06, 4.151, 5.916], [-2.092, 8.316, 5.923], [-2.021, 2.065, 7.51], [-6.282, 6.221, 7.522], [-2.142, 10.396, 7.529], [-2.059, 6.229, 7.516], [2.144, 6.258, 7.525], [0.0, 10.396, 9.016], [-4.178, 6.128, 9.063], [0.054, 6.355, 9.071], [-0.012, 2.036, 9.197], [-4.15, 10.399, 9.234], [0.024, 4.256, 10.353], [-4.164, 8.183, 10.405], [0.031, 8.442, 10.472], [-4.192, 4.046, 10.475], [4.174, 8.302, 10.75], [-2.064, 4.445, 11.633], [-6.248, 8.128, 11.709], [-2.052, 8.211, 11.763], [1.956, 8.558, 12.027], [-6.122, 4.041, 12.11], [-5.932, 6.201, 13.132], [-2.083, 6.34, 13.297], [-1.553, 3.421, 13.659], [-2.962, 9.225, 13.705], [1.453, 6.994, 13.683], [-5.86, 9.078, 13.892], [-3.835, 3.058, 14.247], [0.42, 1.017, 14.232], [-2.12, 1.066, 14.743], [-2.198, 11.371, 14.78], [-4.237, 7.256, 14.793], [-0.136, 5.2, 14.859], [3.529, 7.226, 15.263], [-0.561, 9.358, 15.366], [1.428, 3.172, 15.372], [-2.716, 5.183, 15.396], [-5.298, 5.149, 15.973], [0.843, 7.279, 16.041], [-3.231, 9.313, 16.109], [-1.121, 3.093, 16.142], [0.397, 1.037, 16.741], [2.491, 5.188, 16.726], [-3.746, 3.061, 16.77], [-1.669, 7.256, 16.74], [-0.1, 5.197, 17.352], [-4.272, 7.249, 17.317], [1.98, 9.328, 17.361], [-2.184, 11.432, 17.359], [3.515, 7.248, 17.98], [-0.645, 9.324, 18.008], [1.453, 3.083, 17.989], [-2.712, 5.171, 17.99], [-5.302, 5.172, 18.656], [-1.152, 3.113, 18.698], [-3.225, 9.352, 18.681], [0.941, 7.274, 18.668], [2.497, 5.2, 19.269], [-1.665, 7.273, 19.261], [0.42, 1.055, 19.313], [-3.733, 3.128, 19.324], [-2.191, 11.411, 19.971], [1.961, 9.33, 19.992], [-4.269, 7.245, 19.939], [-0.11, 5.177, 19.93], [-2.713, 5.204, 20.588], [1.471, 3.113, 20.586], [-0.624, 9.342, 20.633], [3.528, 7.282, 20.617], [-3.212, 9.364, 21.284], [0.939, 7.293, 21.261], [-5.288, 5.214, 21.263], [-1.137, 3.142, 21.279], [-3.756, 3.11, 21.9], [0.393, 1.048, 21.9], [-1.656, 7.263, 21.898], [2.509, 5.189, 21.894]]}}], "notes_on_the_results": {"notes": ["in cells 3 and 4 the two interfaces together are rich in the semiconductor's anions, as the search could choose among a face's endings and add atoms; a real contact with fewer to draw on could have another barrier", "at electron barriers under 0.17 eV the Fermi level is inside r²SCAN's own conduction band, whose electrons may hold the barrier up", "the search could add or remove atoms at the chemical potentials given, as if from a reservoir, and the interface energy includes what that gained; had the two crystals been their only source, with pure elements left over or the alloy's proportions shifted, the same cells would give 2.01 J/m², or less if those elements reacted in turn", "along (001) this ordered alloy is a stack of pure planes, and the search tried only three of each face's four endings, so which parent compound's layer meets the contact, and a surplus of up to a plane, may come from that limit or from only a slight preference", "the calculated gap is 0.2 to 0.4 eV narrower than the measured one"]}, "run_times": ["structure search with the learned potential PET-MAD, 5 runs (147 to 203 atoms): 770 to 1,289 s each on 16 vCPUs (AMD EPYC).", "r²SCAN relaxation in our DFT code, 3 runs (147 to 164 atoms): 178 to 580 s each on 16 vCPUs (AMD EPYC, Intel Xeon).", "r²SCAN single point in our DFT code (147 atoms): 1,599 s on 16 vCPUs (Intel Xeon).", "r²SCAN relaxation in our DFT code (203 atoms): 473 s on 60 vCPUs (AMD EPYC).", "r²SCAN single point in our DFT code, 3 runs (156 to 203 atoms): 239 to 252 s each on 60 vCPUs (AMD EPYC)."]}